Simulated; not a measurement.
{"formula": "Zr5AgSn3", "space_group": "P6_3/mcm", "property": "surface energy and work function", "of": {"face": "(1 0 -1 1)", "termination": "half a plane of Ag, with Zr at 0.16 Å beneath it as cut"}, "method": {"name": "r²SCAN on a slab", "program": "dft"}, "notes": ["The cut leaves half of one plane on each side, and a face that ends in a whole plane can have very different values.", "The cut breaks 19.1 Zr–Sn (2.97 to 3.12 Å), 9.5 Zr–Zr (2.96 to 3.48 Å), 6.0 Zr–Ag (2.89 Å) and 1.2 Ag–Ag (2.96 Å) bonds per nm², for the two new faces together.", "The slab is bare and stoichiometric. A learned potential (PET-OMat) chose its cut and starting positions, from which r²SCAN relaxed it.", "The values leave out spin–orbit coupling."], "caution": "Some of these results are doubtful; see the notes after them.", "values": {"surface_energy_J_per_m2": null, "work_function_eV": null}, "structure": {"cell": {"a": 8.735, "c": 5.925}, "sites": [["Zr", "4d", "1/3", "2/3", 0], ["Zr", "6g", 0.2843, 0, 0.25], ["Ag", "2b", 0, 0, 0], ["Sn", "6g", 0.6235, 0, 0.25]], "relaxed_in": "r²SCAN", "starting_structure": "a calculated one from the Materials Cloud three-dimensional crystals database, as copied in the data set Massive Atomic Diversity", "slab": {"atoms": 108, "thickness_A": 14.0, "surface_cell": {"a": 10.55, "b": 16.25, "gamma": 78.2}}}, "ground_state": {"method": "r²SCAN", "program": "dft", "energy_above_hull_meV_per_atom": 13, "magnetic_order": "none"}, "notes_on_the_results": {"notes": ["More than 3.5 Å below the face, neighbouring atoms move 0.5 Å against each other as the slab relaxes, so it may no longer be a piece of this crystal. So its figures are unreliable, and none is given as a value."], "on_the_method": {"known_error": "None applies, since it gives no value."}}, "run_times": {"this_property": ["The learned potential PET-OMat, first guess at the structure, which DFT may not use (18 atoms): 8 s on 4 vCPUs (AMD EPYC).", "The learned potential PET-OMat, screening and relaxations of candidate slabs, 4 runs: from 53 s (at most 112 atoms, 1 face) to 3.5 min (at most 112 atoms, 12 faces) on 16 vCPUs, summing to 6.5 min.", "r²SCAN relaxation in a fixed cell, 6 runs (cell with vacuum): from 22 s (36 atoms, 25 k-points, 5 steps) to 4.0 min (108 atoms, 12 k-points, 7 steps) on 16 vCPUs, summing to 11 min.", "r²SCAN single point, 11 runs: from 9 s (18 atoms, 539 k-points) to 4.3 min (108 atoms, 24 k-points, cell with vacuum) on 16 vCPUs, summing to 16 min.", "Together these used 8.9 vCPU-hours.", "These runs were for 6 cuts of its faces together."]}}